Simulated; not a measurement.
{"material": "amorphous SiO₂/largely crystalline HfO₂ with an oxide layer of Ba, at 3.6×10¹⁴ cations/cm²", "family": "thinner and thicker dipole layers between amorphous silica and largely crystalline hafnia", "design": {"dopant": "Ba", "codopant": null, "share": 50, "cations": 4}, "added_cations_1e14_per_cm2": {"Ba": 3.63}, "method": "Learned potentials made this structure. NEP89 quenched the two films, and PET-MAD relaxed them, and then, with every mass set to 25 u, melted the middle of the stack at 5000 K, held it at 3200 K for 4.5 ps, cooled it to 1400 K in 9 ps and then to 100 K, and relaxed it. r²SCAN at 500 eV (PAW, Γ point, dipole correction) then relaxed it for up to 12 steps, towards 0.12 eV/Å. Atoms tagged 0 stayed where the potentials put them, and those tagged 2 moved as one body. The undoped stacks' and crystalline oxides' values were calculated beforehand in the DFT code, with the same PAW files. A threshold shift is the vacuum step of a blank, which is the same stack with a layer of HfO₂, less this stack's. The blank's layer has as many cations as this one. What HSE06 adds to the blank is taken from a blank with eight. No cell was tested for whether bonds still join the silica to the hafnia.", "check_against_measurements": "At this dose the method failed its check. With La, Al and Y, mean shifts from the blank were 0.165 V off, where predicting no shift gives 0.166, though the three came out in the measured order. From the stack with no layer, which wasn't the check's zero, they were 0.05 V off. The measured values were interpolated or scaled from other doses, and the other elements and quantities are unchecked at this one. No measured shift was compared for Ba.", "limits": "There is no silicon channel, gate metal or fixed charge, and the layer was put at the interface by hand. The potentials have no explicit long-range electrostatics. PET-MAD's energies favour large dipoles more than r²SCAN's do, so it probably exaggerates differences between layers. The slab's free faces can set its gap. The melt's height is fixed by an assumed volume for each oxide, which the added thickness mostly repeats.", "note": "This is one small glass. Its step scatters from glass to glass by 0.6 to 1.2 V, depending on the layer, so only the mean of many is a prediction. A state's shares are as the DFT code divides it among the atoms, and another division would give other shares.", "zero_of_the_shifts": "The blank only adds HfO₂ to HfO₂, which should shift nothing, yet its vacuum step lies 0.21 ± 0.05 V from that of the stack with no layer, for an unknown cause. So the zero of these shifts is unsure by about that much, and those from the blank were mostly more negative than the measured ones.", "threshold_shift_of_all_cells_V": {"mean": -0.871, "standard_error": 0.087, "cells": 127, "mean_from_the_stack_with_no_layer": -0.658}, "r2SCAN": {"vacuum_step_hafnia_less_silica_eV": 0.467, "slab_gap_eV": 3.47, "highest_filled_state_shares": {"O": 0.95, "Si": 0.0, "Hf": 0.05, "Ba": 0.0}, "lowest_empty_state_shares": {"O": 0.66, "Si": 0.29, "Hf": 0.02, "Ba": 0.03}, "threshold_shift_V": -1.929, "largest_force_left_eV_per_angstrom": 0.086, "dopants": {"Ba": {"effective_coordination_number": 6.53, "oxygen_bond_angstrom": 2.718, "share_of_its_oxygens_on_Si": 0.76, "share_of_its_oxygens_on_Hf": 0.43}}, "Si_O_Si_bridges": 40, "oxygens_on_one_Si": 14, "O_O_bonds": 0}, "structure_from_the_learned_potentials": {"cell_angstrom": [10.5, 10.5, 28.0], "elements": "O Si O Si O O Si Si O Si O Si O O O O Si O O O O Si Si O O O Si O O O O O Si O O O O Si O O O O Si O O Si Si Si O O O Si O O Si O O O O O O Si Si O O O O O Si Si Si Si O O O O O Hf O Hf O Hf O O O O Hf O O O Hf O O O Hf Hf O O O O O Hf O O O Hf O O O O O Hf Hf Hf Hf Hf Hf O O Hf O O O O Hf Hf O Hf O O Hf O Hf O O O O Hf Hf Hf O O O O Ba O O Ba Ba Ba O O", "tags": "11000111100000111010100001100110101010001001010000001100100111111111110012121112111122121221121111122122122212211212212221221212222211112212121111111111", "positions_angstrom": [[2.022, 10.411, 13.009], [7.228, 2.996, 11.197], [5.775, 4.204, 5.554], [0.482, 7.724, 6.197], [7.397, 4.171, 7.563], [2.855, 3.841, 10.028], [5.654, 9.608, 11.186], [3.929, 10.002, 15.676], [6.126, 3.375, 12.253], [7.151, 4.893, 6.117], [1.87, 5.605, 8.432], [2.647, 4.184, 8.443], [4.549, 8.046, 6.455], [10.038, 4.964, 7.428], [6.863, 2.61, 9.646], [5.307, 4.886, 14.707], [6.072, 6.929, 9.879], [0.224, 9.252, 5.652], [7.521, 7.676, 9.737], [6.677, 8.81, 7.568], [4.505, 0.173, 11.596], [1.114, 0.074, 6.105], [10.056, 5.0, 5.797], [2.691, 8.866, 8.358], [0.391, 0.531, 7.473], [10.165, 5.339, 12.587], [1.929, 3.149, 11.189], [0.072, 7.45, 7.772], [1.223, 1.496, 5.324], [10.178, 5.854, 9.96], [9.359, 9.669, 11.697], [8.544, 4.627, 5.293], [3.093, 8.337, 9.865], [0.797, 4.043, 5.317], [2.314, 1.6, 11.049], [3.434, 2.932, 5.608], [6.859, 10.092, 10.109], [5.918, 7.465, 7.086], [4.088, 4.281, 7.707], [10.306, 6.548, 5.315], [4.336, 10.204, 17.195], [8.363, 1.619, 7.658], [0.286, 5.98, 8.453], [0.384, 3.441, 10.803], [2.669, 10.062, 6.158], [6.241, 8.724, 14.196], [9.507, 0.617, 8.281], [7.537, 9.067, 8.913], [5.611, 6.534, 8.378], [2.092, 7.518, 6.145], [8.942, 9.605, 8.385], [4.738, 3.371, 6.511], [8.017, 1.629, 11.799], [9.678, 1.091, 9.827], [7.131, 2.637, 8.048], [1.788, 3.089, 7.57], [7.754, 8.523, 14.691], [5.706, 2.26, 7.281], [6.842, 6.506, 6.149], [6.003, 5.993, 11.087], [2.408, 9.546, 10.676], [8.934, 0.525, 11.135], [5.363, 6.109, 15.721], [4.907, 8.41, 10.185], [2.208, 3.681, 12.688], [3.092, 8.682, 15.375], [6.212, 8.905, 12.52], [2.705, 7.007, 10.582], [2.829, 0.232, 11.679], [9.91, 4.705, 11.141], [1.808, 2.898, 5.933], [3.081, 8.616, 6.793], [0.444, 2.387, 14.869], [2.11, 9.062, 22.703], [7.879, 0.269, 16.661], [5.61, 9.06, 22.699], [10.338, 7.423, 16.796], [1.701, 7.36, 15.849], [4.057, 6.171, 16.735], [3.861, 2.662, 22.265], [9.735, 2.462, 17.608], [3.826, 1.129, 18.536], [8.139, 8.323, 17.678], [6.75, 6.114, 16.556], [3.863, 4.132, 20.875], [7.362, 4.131, 20.884], [2.918, 4.007, 17.471], [2.119, 6.619, 22.648], [9.511, 0.252, 14.604], [0.36, 4.135, 20.887], [7.36, 2.658, 22.27], [0.319, 0.019, 16.763], [4.503, 2.812, 17.656], [9.11, 6.618, 22.655], [4.086, 7.092, 18.656], [0.368, 1.124, 18.509], [5.343, 9.971, 14.766], [5.427, 7.358, 14.583], [2.127, 0.097, 19.099], [2.114, 3.811, 22.695], [7.364, 1.406, 20.684], [0.496, 6.255, 18.358], [3.868, 6.66, 20.689], [0.353, 1.409, 20.689], [2.988, 3.67, 15.47], [5.613, 5.249, 21.172], [0.358, 9.38, 20.89], [7.363, 6.658, 20.693], [5.768, 8.158, 18.6], [3.859, 9.38, 20.883], [9.108, 3.809, 22.703], [9.088, 1.854, 15.857], [1.416, 4.196, 14.572], [3.862, 7.911, 22.276], [1.076, 0.313, 14.79], [0.36, 7.914, 22.283], [9.11, 5.25, 21.179], [2.241, 5.255, 19.033], [5.612, 1.366, 22.635], [7.36, 7.91, 22.279], [3.859, 1.405, 20.684], [9.124, 0.04, 19.093], [7.362, 9.378, 20.885], [5.612, 6.616, 22.649], [9.248, 9.106, 15.977], [0.359, 2.662, 22.273], [5.645, 0.356, 19.144], [5.611, 10.494, 21.166], [0.362, 6.661, 20.698], [9.108, 9.062, 22.707], [2.109, 10.498, 21.172], [5.608, 3.808, 22.696], [7.251, 6.617, 18.449], [2.162, 7.563, 17.958], [1.863, 6.174, 14.23], [9.097, 5.725, 18.923], [2.108, 1.37, 22.64], [9.109, 10.498, 21.173], [7.306, 10.004, 18.406], [2.113, 5.251, 21.173], [3.036, 0.802, 15.293], [9.106, 1.367, 22.646], [1.992, 2.423, 18.14], [5.51, 5.61, 19.037], [7.743, 5.189, 13.778], [7.862, 3.086, 15.088], [1.154, 5.172, 16.639], [4.051, 5.551, 12.488], [0.592, 7.864, 12.245], [5.35, 2.382, 14.911], [8.382, 4.166, 11.087], [0.504, 8.722, 14.78]]}, "structure_after_r2SCAN": {"cell_angstrom": [10.5, 10.5, 28.0], "elements": "O Si O Si O O Si Si O Si O Si O O O O Si O O O O Si Si O O O Si O O O O O Si O O O O Si O O O O Si O O Si Si Si O O O Si O O Si O O O O O O Si Si O O O O O Si Si Si Si O O O O O Hf O Hf O Hf O O O O Hf O O O Hf O O O Hf Hf O O O O O Hf O O O Hf O O O O O Hf Hf Hf Hf Hf Hf O O Hf O O O O Hf Hf O Hf O O Hf O Hf O O O O Hf Hf Hf O O O O Ba O O Ba Ba Ba O O", "tags": "11000111100000111010100001100110101010001001010000001100100111111111110012121112111122121221121111122122122212211212212221221212222211112212121111111111", "positions_angstrom": [[1.936, 10.635, 12.778], [7.256, 3.009, 11.183], [5.775, 4.204, 5.554], [0.482, 7.724, 6.197], [7.397, 4.171, 7.563], [2.92, 3.876, 10.0], [5.636, 9.692, 11.052], [4.006, 10.196, 15.401], [6.109, 3.394, 12.176], [7.151, 4.893, 6.117], [1.87, 5.605, 8.432], [2.647, 4.184, 8.443], [4.549, 8.046, 6.455], [10.038, 4.964, 7.428], [6.888, 2.624, 9.635], [5.435, 5.033, 14.534], [6.076, 6.95, 9.879], [0.224, 9.252, 5.652], [7.528, 7.686, 9.732], [6.677, 8.81, 7.568], [4.476, 0.248, 11.417], [1.114, 0.074, 6.105], [10.056, 5.0, 5.797], [2.691, 8.866, 8.358], [0.391, 0.531, 7.473], [10.314, 5.228, 12.554], [1.93, 3.1, 11.048], [0.072, 7.45, 7.772], [1.223, 1.496, 5.324], [10.17, 5.873, 9.955], [9.272, 9.607, 11.574], [8.544, 4.627, 5.293], [3.137, 8.28, 9.832], [0.797, 4.043, 5.317], [2.288, 1.573, 10.678], [3.434, 2.932, 5.608], [6.798, 10.149, 9.961], [5.918, 7.465, 7.086], [4.088, 4.281, 7.707], [10.306, 6.548, 5.315], [4.362, 10.44, 16.925], [8.363, 1.619, 7.658], [0.286, 5.98, 8.453], [0.404, 3.435, 10.606], [2.669, 10.062, 6.158], [6.333, 8.878, 14.008], [9.507, 0.617, 8.281], [7.537, 9.067, 8.913], [5.611, 6.534, 8.378], [2.092, 7.518, 6.145], [8.942, 9.605, 8.385], [4.738, 3.371, 6.511], [8.031, 1.637, 11.776], [9.705, 1.096, 9.821], [7.131, 2.637, 8.048], [1.788, 3.089, 7.57], [7.855, 8.69, 14.47], [5.706, 2.26, 7.281], [6.842, 6.506, 6.149], [6.055, 6.032, 11.1], [2.43, 9.447, 10.673], [8.977, 0.542, 11.146], [5.471, 6.285, 15.506], [4.912, 8.418, 10.12], [2.188, 3.581, 12.544], [3.217, 8.85, 15.083], [6.273, 9.029, 12.348], [2.774, 6.93, 10.507], [2.807, 0.29, 11.475], [9.965, 4.665, 11.093], [1.808, 2.898, 5.933], [3.081, 8.616, 6.793], [0.489, 2.591, 14.679], [2.221, 9.372, 22.402], [7.938, 0.514, 16.399], [5.721, 9.37, 22.398], [10.43, 7.672, 16.559], [1.779, 7.587, 15.581], [4.154, 6.357, 16.485], [3.972, 2.972, 21.965], [9.82, 2.743, 17.334], [3.917, 1.41, 18.25], [8.25, 8.583, 17.438], [6.876, 6.33, 16.301], [3.974, 4.442, 20.574], [7.474, 4.441, 20.583], [3.024, 4.277, 17.144], [2.23, 6.929, 22.347], [9.565, 0.479, 14.338], [0.471, 4.445, 20.586], [7.471, 2.968, 21.969], [0.378, 0.258, 16.52], [4.603, 3.082, 17.33], [9.221, 6.928, 22.354], [4.19, 7.368, 18.374], [0.461, 1.416, 18.236], [5.457, 10.141, 14.556], [5.528, 7.512, 14.368], [2.228, 0.39, 18.804], [2.225, 4.12, 22.394], [7.476, 1.716, 20.383], [0.596, 6.517, 18.102], [3.98, 6.97, 20.388], [0.464, 1.719, 20.388], [3.021, 3.923, 15.143], [5.724, 5.559, 20.871], [0.469, 9.69, 20.589], [7.474, 6.968, 20.392], [5.867, 8.432, 18.303], [3.97, 9.69, 20.582], [9.22, 4.119, 22.402], [9.132, 2.091, 15.617], [1.359, 4.421, 14.367], [3.973, 8.221, 21.975], [1.122, 0.58, 14.581], [0.471, 8.224, 21.982], [9.222, 5.56, 20.878], [2.358, 5.531, 18.722], [5.723, 1.676, 22.334], [7.472, 8.22, 21.979], [3.97, 1.715, 20.383], [9.233, 0.325, 18.802], [7.474, 9.688, 20.584], [5.723, 6.926, 22.348], [9.336, 9.342, 15.751], [0.47, 2.972, 21.972], [5.742, 0.654, 18.83], [5.722, 10.804, 20.865], [0.474, 6.971, 20.397], [9.22, 9.371, 22.406], [2.22, 10.807, 20.871], [5.719, 4.118, 22.395], [7.366, 6.876, 18.189], [2.265, 7.82, 17.648], [1.915, 6.387, 13.948], [9.2, 5.993, 18.647], [2.22, 1.68, 22.339], [9.22, 10.808, 20.872], [7.404, 10.26, 18.164], [2.225, 5.561, 20.872], [3.132, 0.985, 14.96], [9.218, 1.677, 22.346], [2.094, 2.698, 17.824], [5.617, 5.895, 18.744], [7.793, 5.467, 13.585], [7.948, 3.341, 14.82], [1.197, 5.412, 16.34], [4.059, 5.407, 12.386], [0.624, 7.906, 12.13], [5.464, 2.534, 14.774], [8.422, 4.173, 11.078], [0.587, 8.953, 14.549]]}, "run_times": ["melt and quench of 2 cells with the learned potential PET-MAD, 64 runs (152 atoms): 2,449 to 5,325 s each on 4 vCPUs (AMD EPYC, Intel Xeon).", "r²SCAN relaxation, 127 runs (152 atoms): 85 to 1,193 s each on 16 vCPUs (AMD EPYC, Intel Xeon).", "HSE06 single point, 4 runs (152 atoms): 328 to 542 s each on 16 vCPUs (AMD EPYC)."]}